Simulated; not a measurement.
{"step": "AlH3(N(CH3)3)* → AlH3* + N(CH3)3*", "covered_by": "(CH3)3CN*, 5 in the cell, or 2.9 a nm²", "face": "Mo(110)", "about": "Part of a network of reactions for the thermal atomic layer deposition of Mo on itself. The slab was cut from the crystal at rev-vdW-DF2's lattice (a = 3.149 Å), and is 6.7 Å thick, with its lowest 50% of atoms held. In rev-vdW-DF2's tests of this slab with Cl, CO and an adatom, a finer k-mesh than the energies' moved an energy of adsorption by up to 0.03 eV (1.5%), a wider cell (where the site was the same) by 0.02 eV (0.8%), and more held layers by 0.02 eV (0.9%), where the percentages are of those energies' mean size. ", "method": "Plane-wave PAW DFT in our DFT code. rev-vdW-DF2 made the structures and vibrations, from starts that learned potentials proposed, and r²SCAN+rVV10, optB88-vdW and RPBE are single points on those structures. optB88-vdW is close kin to rev-vdW-DF2, so their agreement shows little. RPBE has no dispersion, so it binds large fragments too weakly, to the slab and to each other. A star marks what is adsorbed. Energies are electronic, with no zero-point energy unless they say so. PET-MAD ran with D3 dispersion. The slab is Mo100, with its lowest 50 atoms held, in a cell of 1.75 nm² by 27.5 Å, with a dipole correction. Its k-mesh is 2×2 shifted for structures and 3×3 for energies, which are extrapolated from a Gaussian smearing of 0.2 eV. Each energy had a search for lower electronic states. rev-vdW-DF2's also tested for a magnet, and the other methods have spin only where it found one. In a bond or a structure the slab's atoms are marked (s) and the layer's (l), and z is from the slab's highest atom under the layer alone. Atoms count as bonded within 1.22 times the sum of their covalent radii plus 0.1 Å, and hollows of different stacking aren't told apart. Wavenumbers are with the slab held still, so by the reduced mass the stretch of a bond to one of its atoms is too low, by up to about half where that atom is much the lighter. The layer is held still too, so the stretch of a heavy atom's bond to one of its light atoms can be several times too low. The layer's copies are spectators, and whatever the equation names is added to them. Every structure has that same count, which stay whole on the slab but are arranged anew, and its energy is taken against the layer alone, as its own search arranged it, which needn't be the lowest way. What is added can squeeze the spectators into the rest of a small cell, which can cost more than on a wide face at this coverage. Only a metal atom that is added, bare or in a complex, may bond to spectators, and not if one of its ligands is their like. Any other bond to one counts as another species, and so as another step. Whether such a layer would form, or last at a process's temperature, isn't tested here. Each reactant and product is at its lowest found, in a cell of its own with the whole layer. But AlH3(N(CH3)3)* was sought by landing the free molecule, so a lower form may lie behind a barrier. A path may pass through such a form, and the values still count from the given one.", "the_layer_alone_in_rev-vdW-DF2": {"copies_by_their_bonds": {"N to 3 Mo": 5}}, "search": "The learned potential PET-MAD began 36 scans and 80 guesses with the bonds half made, tried tops in 80 further arrangements of the spectators, and refined the lowest. DFT tried 4 of its lowest paths, and a lower one may exist. Moves between sites, of the spectators too, are taken to be faster than the step.", "known_errors": ["Against 15 barriers of small molecules on Ru, Rh, Ir and NiAl, derived from measurements (three are those of functionals that match molecular beams, one of them RPBE), the mean absolute error was 0.41 eV (46% of the mean size) in rev-vdW-DF2, 0.50 (55%) in r²SCAN+rVV10, 0.35 (39%) in optB88-vdW and 0.16 (18%) in RPBE. On average rev-vdW-DF2 put the 7 from the gas 0.56 eV (77%) too low, the 5 splittings on the surface 0.29 eV (31%) too low and the 3 recombinations 0.28 eV (22%) too high. In rev-vdW-DF2, 29 differences between them of over 0.2 eV (0.87 on average) were 58% off, and 86% had the right sign. So rev-vdW-DF2 missed our pass mark (0.2 eV and 25%, with differences under 50% off and 85% right in sign). RPBE met it. Trends between faces are barely tested. No measured case had a halogen, a precursor or a large ligand, or was on Mo or a silicide.", "In all 26 whole reactions that were checked against tabulated enthalpies (of metal halides, carbonyls and RuO₄), all four methods put the way from the gaseous precursor to the film too far uphill, by a mean 1.6 to 1.9 eV a molecule (47% to 57% of the mean size). Their spread doesn't show this error, and how it's shared among the steps is unknown.", "That check is of clean faces. Among spectators only two values were checked, water's binding among O on Ru and CO's barrier to burning among O on Rh (with 0.44 of a layer, against the measured 0.5), and the mean absolute error was 0.18 eV (20% of the mean size) in rev-vdW-DF2, 0.33 (37%) in r²SCAN+rVV10, 0.18 (21%) in optB88-vdW and 0.27 (30%) in RPBE. These are too few for a pass.", "A lower arrangement may exist. A fragment that is no step's reactant has seldom had such a start.", "Of 161 random states and tops on covered faces, a search twice as long from another seed found one lower by over 0.1 eV for 29 (18%), by 1.12 eV at most, and only a higher one for 25. It found one for 1 of the 2 that had none.", "In 14 random cases with no spin in the narrower cells, VASP's r²SCAN+rVV10 gave the saddles' heights over their two ends within 0.008 eV of this program's on average (1.0% of their mean size), and 0.04 eV at worst."], "outcome": "On the lowest proposed path DFT couldn't converge this step's saddle, so the barrier is only an estimate, which may be too high or too low. The top is no stationary point: DFT relaxed it with its reacting coordinates held where PET-MAD's path was highest, and with springs on any other bond within the adsorbate that was about to part. ", "top_above_the_reactants_eV": {"clean": {"rev-vdW-DF2": 1.39, "r²SCAN+rVV10": 1.5, "optB88-vdW": 1.38, "RPBE": 1.48}}, "top_above_the_free_molecule_eV": {"clean": {"rev-vdW-DF2": -2.15, "r²SCAN+rVV10": -2.45, "optB88-vdW": -2.04, "RPBE": -1.11}}, "entrance": "PET-MAD pressed the molecule through the layer onto the slab and lifted it off in several ways, and DFT relaxed only the highest point of the lowest one or two, with the height of its centre held and springs that keep its bonds from stretching far, which can raise it. A point whose layer then moved by over 0.8 Å is passed over, so the easiest way in may be lower. It lay 5.8 Å from the slab, and at -0.22 eV against the free molecule in rev-vdW-DF2. So no clear barrier over the gas was seen, but the potential may hide one further in.", "in_rev-vdW-DF2": {"apart": {"AlH3(N(CH3)3)*": "Al to 4 Mo; H to 1 Mo (×3)"}, "at_the_top": {"bonds_to_the_slab_Å": {"Al1–Mo(s)": [2.51, 2.62, 2.75, 3.27], "H15–Mo(s)": [1.8], "H16–Mo(s)": [1.85], "H17–Mo(s)": [1.93]}, "own_bonds_Å": {"C2–N6": 1.45, "N6–C7": 1.45, "N6–C11": 1.46, "Al1–H15": 1.9, "Al1–H16": 1.78, "Al1–H17": 1.77}, "bader_charge_e": -0.36, "bader_charges_e": {"Al1": 1.42, "C2": 0.34, "N6": -0.96, "C7": 0.33, "C11": 0.33}, "work_function_eV": {"the_layer_alone": 3.5, "with_it": 3.39}, "wavenumbers_cm-1": "211i 21i 46 51 69 84 96 169 240 262 278 284 302 364 377 413 421 665 795 819 1002 1026 1029 1033 1081 1082 1100 1161 1215 1255 1261 1382 1385 1387 1421 1424 1425 1430 1443 1451 1455 1590 2786 2794 2808 2949 2954 2966 3007 3011 3017", "to_the_nearest_spectators_Å": ["H16–H(l) 2.06", "H3–H(l) 2.26", "Al1–H(l) 2.82"]}}, "notes": ["Some of the clean face's values are from a cell of another width."], "doubts": ["Some of these results are doubtful; see the notes after them."], "notes_on_the_results": {"doubts": ["On PET-MAD 8 of 56 starts of AlH3(N(CH3)3)* broke up, so it may split where it reaches the slab, as most of those starts put it in a ready hole in the layer. Its state is only the lowest that stayed whole.", "In rev-vdW-DF2 1 of 3 starts of AlH3(N(CH3)3)* on the clean face didn't stay as they were. The lowest of those became AlH2(N(CH3)3)* + H*, 0.11 eV above the given state, which may be short-lived.", "On PET-MAD 71 of 112 starts of AlH3(N(CH3)3)* on the clean face broke up, so it may split as it lands. Its state is only the lowest that stayed whole."]}, "run_times": ["a search for a fragment's layers with the learned potential PET-MAD (226 atoms): 4,236 s on 16 vCPUs (AMD EPYC).", "anneals by molecular dynamics, and relaxations with a learned potential, and not DFT (170 atoms): 142 s on one shared H100.", "relaxations with a learned potential, and not DFT (170 atoms): 2 s on one shared H100.", "rev-vdW-DF2 relaxation of a slab in our DFT code, 4 runs (170 atoms): 277 to 563 s each on 16 vCPUs (AMD EPYC).", "a run of our DFT code that needed more memory, 3 runs (170 to 187 atoms): 297 to 363 s each on 16 vCPUs (AMD EPYC, Intel Xeon).", "rev-vdW-DF2 single point on a slab in our DFT code, with a search for lower electronic states, 3 runs (170 to 187 atoms): 303 to 498 s each on 32 vCPUs (AMD EPYC, Intel Xeon).", "a search for a fragment's poses with the learned potential PET-MAD (117 atoms): 1,320 s on 16 vCPUs (AMD EPYC).", "a search for a step's saddles with the learned potential PET-MAD, 2 runs (117 to 187 atoms): 4,865 to 7,327 s each on 16 vCPUs (AMD EPYC, Intel Xeon).", "a search for a fragment's poses among spectators with the learned potential PET-MAD (187 atoms): 2,172 s on 16 vCPUs (AMD EPYC).", "rev-vdW-DF2 search for a saddle and its ends in our DFT code, with the learned potential PET-MAD choosing the steps (187 atoms): 4,510 s on 16 vCPUs (AMD EPYC).", "r²SCAN+rVV10 single point on a slab in our DFT code, with a search for lower electronic states, 2 runs (170 to 187 atoms): 435 to 610 s each on 16 vCPUs (AMD EPYC, Intel Xeon).", "optB88-vdW single point on a slab in our DFT code, with a search for lower electronic states, 2 runs (170 to 187 atoms): 133 to 202 s each on 16 vCPUs (AMD EPYC).", "RPBE single point on a slab in our DFT code, with a search for lower electronic states, 2 runs (170 to 187 atoms): 136 to 161 s each on 16 vCPUs (AMD EPYC, Intel Xeon).", "rev-vdW-DF2 single point on a slab in our DFT code, with a search for lower electronic states (170 atoms): 106 s on 16 vCPUs (AMD EPYC).", "rev-vdW-DF2 force constants of an adsorbate by finite differences in our DFT code, 3 runs (187 atoms): 1,055 to 2,364 s each on 16 vCPUs (AMD EPYC, Intel Xeon)."]}